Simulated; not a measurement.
{"formula": "BaSn(SO4)2", "space_group": "P-3", "property": "band gap", "method": {"name": "HSE06, without phonons or spin–orbit coupling, but for the values that name the coupling", "program": "dft"}, "notes": ["HSE06's band edges were sought on its k-mesh, at points where the ground state's bands lie at or near their edges, and where its own levels pointed to a narrower gap. So a place that symmetry doesn't fix is usually taken from those bands, and is only rough.", "The change that spin–orbit coupling makes to the gap is from HSE06 made self-consistent with it.", "Coordinates of k are in the reciprocal axes of the conventional cell."], "structure": {"cell": {"a": 5.154, "c": 8.264}, "sites": [["Ba", "1a", 0, 0, 0], ["Sn", "1b", 0, 0, 0.5], ["S", "2d", "1/3", "2/3", 0.2274], ["O", "2d", "1/3", "2/3", 0.0482], ["O", "6g", 0.0926, 0.3704, 0.2849]], "relaxed_in": "r²SCAN", "starting_structure": "a calculated one from the Alexandria database"}, "values": {"band_gap_eV": 5.1, "gap_type": "indirect", "valence_top_at": "near k = (0.66, −0.32, 0.38)", "conduction_bottom_at": "L", "least_direct_gap_eV": 5.16, "least_direct_gap_at": "near k = (0.49, −0.45, 0.34)", "band_gap_with_spin_orbit_eV": 5.05, "least_direct_gap_with_spin_orbit_eV": 5.1}, "ground_state": {"method": "r²SCAN", "program": "dft", "energy_above_hull_meV_per_atom": 91, "band_gap_eV": 4.22, "band_gap_with_spin_orbit_eV": 4.16, "magnetic_order": "none"}, "notes_on_the_results": {"on_the_method": {"known_error": "In our tests on crystals other than halides to which it gave 4 to 6 eV, HSE06 missed 14 measured band gaps by 0.4 eV on average, nearly always too narrow, and 28 edges of absorption by as much, either way."}}, "run_times": {"this_property": ["HSE06 single point with band energies, 2 runs (12 atoms): 15 s (32 k-points, bands at 2 k-points) and 17 s (36 k-points, bands at 4 k-points) on 16 vCPUs (AMD EPYC).", "HSE06+SOC single point with band energies (12 atoms, 32 k-points, bands at 2 k-points): 89 s on 16 vCPUs (AMD EPYC).", "Together these used 32 vCPU-minutes."]}}